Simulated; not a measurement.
{"film": "NiSi2", "face": "NiSi₂(111)", "precursor": "Ni(iPr-dad)2", "co_reactants": ["Si2H6"], "abbreviations": {"iPr-dad": "1,4-diisopropyl-1,4-diazabutadiene, C8H16N2"}, "about": "A calculated cycle of thermal atomic layer deposition (ALD), in growth on one face of the film itself, so it says nothing of nucleation on another material. Its values are calculated, and use a measurement only where they say so. The precursor and the process may never have been tried, and volatility wasn't calculated. * marks an adsorbed species, (g) a gas and (s) a solid. Formulas show which atoms are joined, and no multiple bonds.", "caveat": "In rev-vdW-DF2's tests of this slab with Cl, CO and an adatom, a finer k-mesh than the energies' moved an energy of adsorption by up to 0.02 eV (2.5%), a wider cell (where the site was the same) by 0.009 eV (1.1%), and more held layers by 0.01 eV (1.2%), where the percentages are of those energies' mean size.", "series": ["Thermal ALD on NiSi₂(111) with Si2H6, in which the metal's precursor changes", "Thermal ALD on NiSi₂(111) from Ni(iPr-dad)2, in which the co-reactant changes", "Thermal ALD from Ni(iPr-dad)2 and Si2H6, in which the film or its face changes"], "conditions": "Ni(iPr-dad)2 at 10 Pa for 2 s, then Si2H6 at 100 Pa for 10 s, each followed by 5 s in vacuum.", "method": {"slab": "The slab was cut from the crystal at rev-vdW-DF2's lattice (a = 5.437 Å), and is 10.9 Å thick, with its lowest 50% of atoms held and Si outermost. In rev-vdW-DF2 it had the lowest surface energy of 18 endings of 9 low-index faces that aren't polar, each in its smallest cell, at chemical potentials midway between those of the film's equilibria with its two neighbouring solids.", "dft": "Plane-wave PAW DFT in our DFT code. Each adsorbed fragment and each step was calculated alone on a slab about 11 to 14 Å wide. Learned potentials proposed poses and paths, and rev-vdW-DF2 gave the structures and the adsorbates' harmonic vibrations. r²SCAN+rVV10, optB88-vdW and RPBE are single points on those. optB88-vdW is close kin to rev-vdW-DF2, so their agreement shows little. RPBE has no dispersion, and can leave a molecule unbound on those structures, which acts as a false barrier to its landing, so its kinetics means little for bulky precursors.", "network": "The steps were listed by rule: the loss of each ligand, the scissions of small fragments, chosen transfers of H and of ligands, and the ways to volatile products. A step outside that list may be faster. A metal complex or silane that any of our cycles doses is taken only in the pose in which it lands, even where a step makes it on the face. Some have a form that is lower by 0.2 to about 2 eV, so such a step can be far too slow. A larger ligand breaks down only by the one or two routes that a rough search with the learned potential PET-MAD found easiest, and takes H in one order. That choice matters: for one Ru precursor, adding other cycles' carbon fragments cut the growth 7 to 600 times, and the precursor's own deposition thousands of times.", "rates": "Harmonic transition-state theory, on the adsorbates' own modes less a saddle's lowest, with those under 50 cm⁻¹ raised to that, and ideal gases with their full entropy. There's no tunnelling, and equivalent paths count once. Diffusion and a molecule's landing in its adsorbed state are assumed to have no barrier. An atom joins or leaves a solid, with no barrier, as a bare adatom. On a flat face a lone one usually lies well above the solid, so the last ligand may leave more easily at a real step or island. A metal atom can also do so with one of the face's O, as at a kink, and in a further run with one halogen. Either can give etching, which may or may not be real. Where DFT's layers of a compound film's own elements, or of Al or Zn, gather into islands, atoms also pass straight between those and the solids, which can speed etching as well as growth, though a step's values are a lone adatom's. Other atoms first have to leave theirs.", "simulation": "Our own mean-field rate equations, with 15 sites a nm² and nothing fitted to measurements, ran from the clean face for up to 100 cycles. Residues can go on building up for thousands, so even a growth that isn't marked as still changing may later fall, or stop. By-products never return, one with a metal, Si or B but no C or H leaves no faster than its vapour pressure in that functional allows (where it isn't also a reactant, and the calculated solids and 100 Pa of O2 can make it up; RPBE's is often many powers of ten above the others', and can give false etching), and the face keeps its structure. In a cycle, residues stay on top and block the face, and a solid that their chemical potentials favour is only noted. The precursor was also run by itself, on the steps that all its cycles on this face share, and once more with its metal's carbides, nitrides, oxides and phosphides free to grow and one atomic layer of the film within reach. Any carbon of its own can also become graphite, with no barrier, in a third such run, and in no other. In those three its own O, and its N except on a nitride, are crowded as its other fragments are. No other solid has a surface of its own, so the model can miss the growth of an oxide that ends a real window. The cycles ended sooner only where they repeated exactly, or were very slow to integrate. Any others are marked as still changing if their deposit varied by over 5% plus 0.005 atoms a nm² in the last 30, unless they swing. A swing's mean can depend on the time steps. The metal and each calculated compound of the film's two elements can grow, with no barrier to nucleation or to mixing, though a bare metal atom reaches a compound only through its pure solid, and one atomic layer of the earlier film can react in each cycle, or in the whole of a reactant's run by itself. Many windows rest on that depth. Si or B that nothing takes up stays adsorbed, so its dose limits itself by assumption. Bare foreign adatoms that are under 1e-20 a site name no solid, unless the face also holds islands of them, or bare carbon chains.", "crowding": "A fragment's binding weakens as in DFT's layers of it, or of one with the same two or more atoms other than H, and steeply beyond the densest, which a small cell can make too sharp for a large ligand. Any other, and NH3, is raised by the layer's spreading pressure times its van der Waals footprint, and if it's volatile by at most its binding. Any attraction in DFT's layers is left out, unless single atoms gather into islands. A gas with a calculated vapour pressure counts as volatile above 1e-4 Pa, a sharp switch that can itself start or stop the growth. Only this cycle's own layers lend their curves, so another cycle on this face may crowd the same fragment differently. A molecule that may lie on top of the layer takes almost no room, so one that evaporates slowly can pile up past a layer. A metal complex's saddle is raised as its reactants are, and any other by the mean of its two sides. There are no hydrogen bonds between unlike species, so NH3 and H2O are hindered too much. In 5678 of our rev-vdW-DF2 calculations of a fragment or a saddle in a layer of another, made after this rule was chosen, the mean rise was 0.52 eV, and 0.80 eV by this rule, whose mean error was 0.50 eV (77% of the rises' mean size). 40% of those layers were of O, CO, Cl or F, and 75% on pure metals. A full layer can jam, since a step's products need their whole size in it, which can give a false lack of growth. Growth can be very sensitive to those sizes: making one residue 7% smaller cut one cycle's a hundredfold, and giving fragments that differ only in H their own sizes, in place of one, moved some onsets by over 200 K, in several functionals alike. The model also assumes that H crowds only H, that bare metal atoms crowd only each other, that a co-reactant's own O, N, halogen, Si, B, Al or Zn species crowd only each other (but for O beside a halide or oxide precursor), and that all the rest crowd each other. In DFT's layers those groups do crowd each other. The assumption stands in for a real layer's defects and for reactions on top of it, so the groups' amounts can add up to more than a real face holds. One further run has a single group. Where a layer was calculated in two cells, and its lone fragment binds more strongly in the wider one than in the narrower, that gain is left out, as is any smaller repulsion."}, "checks_against_measurements": ["This model missed our pass mark against published processes (70% of each outcome right, and temperatures within 50 K, better than guessing their median and 75% in order). So did an earlier version, whose cases guided its changes. It ran at its own doses, on flat faces, and is fitted to no case, but wasn't built blind to any. Growth counted, self-limited or not, at any temperature that the paper tried, unless one foreign solid stayed favoured. The figures are rev-vdW-DF2's. Its new cases are too few for a pass. Of 6 processes that grew the metal, it grew it in 3, but all of those are just old cases with one more dose. In 6 that grew an oxide or a nitride, it grew no metal, but nothing else either. For 7 precursors, its temperatures of decomposition were a mean 219 K from the published ones (42% of the absolute temperature; +162 K with its sign), or 120 K (23%; +40 K) if their carbon can become graphite, against 85 K for guessing their median. Many of the published ones are only upper bounds, and one is disputed. On the old cases, which are no test of the changes, it grew the metal in 19 of the 24 that did (RPBE in 4, and rev-vdW-DF2 in 2 if every adsorbate crowds every other), and wrongly in 3 of the 11 that didn't. It was off by 78 K (16%; +58 K) in 18 lowest reported temperatures of growth, against 47 K for guessing, and by 267 K (50%; +255 K) in 8 of decomposition, or 126 K (24%; +37 K) with graphite, against 86 K. Temperatures outside 50 to 650 °C count as those ends, and without graphite 9 of the 15 precursors didn't decompose below 650 °C. Most of the processes that grew the metal burn the ligands of Ru, Rh or Ir, and none confirms the model's growth from a chloride, or of a silicide or an aluminide.", "Against the tabulated enthalpies of 26 whole reactions of 12 precursors (halides, carbonyls and RuO₄), for each molecule of precursor, the mean absolute error was 1.57 eV (47% of the mean size) in rev-vdW-DF2, 1.59 (47%) in r²SCAN+rVV10, 1.94 (57%) in optB88-vdW and 1.76 (52%) in RPBE. Every one was too far uphill in every method, so the methods' spread doesn't show this error. VASP repeated three of them in all but RPBE, and was a further 0.05 to 0.36 eV uphill (2% to 13% of the error). In rev-vdW-DF2, 93 differences between them of over 0.3 eV (5.1 on average) were 15% off, and 95% had the right sign. So rev-vdW-DF2 missed our pass mark (0.5 eV and 15%). For 3 that burn two precursors' ligands, the mean absolute error was 5.53 eV (8.9% of the mean size) in rev-vdW-DF2, 4.46 (7.1%) in r²SCAN+rVV10, 5.67 (9.1%) in optB88-vdW and 4.88 (7.8%) in RPBE. So rev-vdW-DF2 missed our pass mark (the same).", "Against 15 barriers of small molecules on Ru, Rh, Ir and NiAl, derived from measurements (three are those of functionals that match molecular beams, one of them RPBE), the mean absolute error was 0.41 eV (46% of the mean size) in rev-vdW-DF2, 0.50 (55%) in r²SCAN+rVV10, 0.35 (39%) in optB88-vdW and 0.16 (18%) in RPBE. On average rev-vdW-DF2 put the 7 from the gas 0.56 eV (77%) too low, the 5 splittings on the surface 0.29 eV (31%) too low and the 3 recombinations 0.28 eV (22%) too high. In rev-vdW-DF2, 29 differences between them of over 0.2 eV (0.87 on average) were 58% off, and 86% had the right sign. So rev-vdW-DF2 missed our pass mark (0.2 eV and 25%, with differences under 50% off and 85% right in sign). RPBE met it. Trends between faces are barely tested. No measured case had a halogen, a precursor or a large ligand, or was on Mo or a silicide.", "Against 9 binding energies of H, O and small molecules on Ru, Rh and Ir, derived from measurements, the mean absolute error was 0.33 eV (29% of the mean size) in rev-vdW-DF2, 0.49 (43%) in r²SCAN+rVV10, 0.33 (29%) in optB88-vdW and 0.29 (25%) in RPBE. In rev-vdW-DF2, all of them were too strong. RPBE's error is mostly that of NH₃ and two alkanes, which it binds too weakly or not at all. In rev-vdW-DF2, 7 differences between them of over 0.2 eV (0.61 on average) were 25% off, and 100% had the right sign. So rev-vdW-DF2 missed our pass mark (0.2 eV and 25%, with differences under 50% off and 85% right in sign). Trends between faces are barely tested. No measured case had a halogen, a precursor or a large ligand, or was on Mo or a compound."], "this_network": {"fragments": 79, "steps": {"with a saddle": 105, "with no saddle on their lowest proposed path": 2, "with an estimated top": 2}, "layers": 16}, "how_steps_are_given": "Each functional's list is the reaction energy and the barrier (electronic, in eV), and log10 of the rate constant per second at 200, 300 and 400 °C. All are for the bare face, and count from reactants that lie apart, so crowding changes them. A rate is the constant times each reactant's coverage, and a landing's is for one site at its dose's pressure. The bonds and the prefactor are rev-vdW-DF2's, and the prefactor goes with the electronic barrier at 300 °C. The lists of fastest steps rank only scissions, chosen transfers and desorption, and not additions or most other reverse steps, which may be faster.", "cycle": {"simulation": "rev-vdW-DF2's at 350 °C", "outcome": "self-limited growth, with solid C favoured", "its last cycle's balance for each Ni atom, to two figures, without traces but with side reactions, which an endless supply of gas can make huge": "Ni(iPr-dad)2(g) + Si2H6(g) → NiSi2(s) + 2.7 CH3C(CH2)NH2(g) + 1.2 CH2CNH(g) + 1.6 C2H4(g) + 1.1 C2H2(g) + 0.081 HCN(g) + 3.4 H2(g) + 0.051 CH3(g)", "route": "One closed route along that cycle's net flows, for one unit of NiSi2. Others run beside it, so its net reaction needn't be the balance.", "net": {"reaction": "Ni(iPr-dad)2(g) + Si2H6(g) → NiSi2(s) + 4 CH3C(CH2)NH2(g) + 2 C2H4(g) + H2(g)", "electronic energy, and free energy at 200, 300 and 400 °C with each gas at 1 bar, in eV": {"rev-vdW-DF2": [0.38, -3.69, -4.53, -5.36], "r²SCAN+rVV10": [0.37, -3.7, -4.54, -5.37], "optB88-vdW": [0.85, -3.22, -4.06, -4.89], "RPBE": [-1.14, -5.21, -6.05, -6.88]}, "agreement": "The functionals agree on the sign at 300 °C, where they differ by up to 1.99 eV, or 42% of its mean size.", "by_other_methods": {"about": "Enthalpy at 298 K, partly from measurement. The gases and the solid's free atoms are in each method, in Gaussians, with rev-vdW-DF2's vibrations. The atoms condense by their elements' measured enthalpies of sublimation (CRC Handbook, 2000), and a compound forms from its elements in rev-vdW-DF2. It has no spin–orbit coupling, whose lowering of a heavy atom would put deposition further downhill. No rate or simulation uses it. Against the tabulated enthalpies of 12 reductions of gaseous halides and oxides by H₂, the mean absolute error was 0.46 eV (20% of the mean size) in ωB97M-V, 0.55 (23%) in ωB97M(2) and 0.35 (15%) in CCSD(T). So ωB97M-V missed our pass mark (0.5 eV and 15%). On the 26 reactions by which the slabs' methods were checked, the mean absolute error was 0.72 eV (21% of the mean size) in ωB97M-V, 0.85 (25%) in ωB97M(2) and 0.32 (9.4%) in CCSD(T). On the 3 that burn ligands, the mean absolute error was 1.68 eV (2.7% of the mean size) in ωB97M-V, 1.68 (2.7%) in ωB97M(2) and 0.32 (2.1%) in CCSD(T) (on the 1 that gave a value). No scored case had Rh or Ir. The double hybrid ωB97M(2) can break down on Ni and Co complexes: it gives 4.0 eV for Ni(CO)4 → Ni + 4 CO, over twice CCSD(T)'s 1.9. No scored case had Co.", "enthalpy_at_25_°C_eV": {"ωB97M-V": -0.47, "ωB97M(2)": 0.17}}}, "doses": [{"dose": "Ni(iPr-dad)2", "sum": "Ni(iPr-dad)2(g) + 2 Si* → NiSi2(s) + 8/3 CH3C(CH2)NH2(g) + 4/3 CH2C(CH2)N* + 2 C2H4(g)", "steps": [{"step": "Ni(iPr-dad)2(g) → Ni(iPr-dad)2*", "rev-vdW-DF2": [-1.28, 0.0, 3.6, 3.6, 3.6], "r²SCAN+rVV10": [-1.39, 0.0, 3.6, 3.6, 3.6], "optB88-vdW": [-1.49, 0.0, 3.6, 3.6, 3.6], "RPBE": [0.45, 0.45, -7.7, -6.6, -5.9]}, {"step": "Ni(iPr-dad)2* → Ni(iPr-dad)* + iPr-dad*", "note": "Its top isn't a converged saddle, but is held where a learned potential's was.", "rev-vdW-DF2": [-3.21, 0.69, 5.2, 6.5, 7.4], "r²SCAN+rVV10": [-3.64, 0.8, 4.0, 5.5, 6.6], "optB88-vdW": [-3.08, 0.62, 6.0, 7.1, 7.9], "RPBE": [-2.38, 0.96, 2.4, 4.2, 5.4], "log10_prefactor": 12.6}, {"step": "Ni(iPr-dad)* → Ni* + iPr-dad*", "rev-vdW-DF2": [-0.31, 0.65, 5.8, 7.0, 7.8], "r²SCAN+rVV10": [-0.31, 0.77, 4.5, 5.9, 6.9], "optB88-vdW": [-0.37, 0.61, 6.3, 7.4, 8.1], "RPBE": [-0.56, 0.46, 7.9, 8.7, 9.3], "bonds_at_the_saddle": "Ni–N 2.71 Å", "log10_prefactor": 12.7}, {"step": "iPr-dad* → CH3CH(CH3)NCHCNCH(CH3)CH3* + H*", "times": "2", "rev-vdW-DF2": [0.47, 1.18, 2.1, 4.0, 5.3], "r²SCAN+rVV10": [0.42, 1.18, 2.1, 4.0, 5.4], "optB88-vdW": [0.55, 1.3, 0.8, 2.9, 4.4], "RPBE": [0.62, 1.32, 0.6, 2.7, 4.3], "bonds_at_the_saddle": "C–H 1.48 Å", "log10_prefactor": 14.4}, {"step": "CH3CH(CH3)NCHCNCH(CH3)CH3* → CH3CH(CH3)NCHCNC(CH3)CH3* + H*", "times": "2", "rev-vdW-DF2": [0.33, 0.66, 7.3, 8.3, 9.0], "r²SCAN+rVV10": [0.28, 0.67, 7.3, 8.3, 9.0], "optB88-vdW": [0.33, 0.69, 7.0, 8.0, 8.8], "RPBE": [0.43, 0.74, 6.5, 7.6, 8.4], "bonds_at_the_saddle": "C–H 1.66 Å", "log10_prefactor": 14.1}, {"step": "CH3CH(CH3)NCHCNC(CH3)CH3* → CH3CH(CH3)NCHCNC(CH2)CH3* + H*", "times": "2", "rev-vdW-DF2": [-0.1, 0.8, 6.6, 7.9, 8.8], "r²SCAN+rVV10": [-0.3, 0.8, 6.6, 7.9, 8.8], "optB88-vdW": [-0.14, 0.8, 6.6, 7.8, 8.8], "RPBE": [-0.14, 0.78, 6.8, 8.0, 8.9], "bonds_at_the_saddle": "C–H 1.56 Å", "log10_prefactor": 14.9}, {"step": "CH3CH(CH3)NCHCNC(CH2)CH3* → CH3CH(CH3)NCHC* + CH3C(CH2)N*", "times": "2", "rev-vdW-DF2": [-0.04, 1.01, 2.7, 4.5, 5.8], "r²SCAN+rVV10": [0.01, 1.08, 1.9, 3.9, 5.2], "optB88-vdW": [-0.08, 0.98, 3.0, 4.7, 6.0], "RPBE": [-0.1, 1.05, 2.3, 4.1, 5.5], "bonds_at_the_saddle": "N–C 1.99 Å", "log10_prefactor": 13.4}, {"step": "CH3CH(CH3)NCHC* → CH3C(CH3)NCHC* + H*", "times": "2", "rev-vdW-DF2": [0.86, 1.31, 0.4, 2.5, 4.1], "r²SCAN+rVV10": [0.79, 1.34, 0.1, 2.3, 3.8], "optB88-vdW": [0.87, 1.34, 0.1, 2.3, 3.8], "RPBE": [0.88, 1.49, -1.5, 1.0, 2.7], "bonds_at_the_saddle": "C–H 1.78 Å", "log10_prefactor": 14.1}, {"step": "CH3C(CH3)NCHC* → CH3C(CH2)NCHC* + H*", "times": "2", "rev-vdW-DF2": [0.01, 0.57, 7.3, 8.1, 8.7], "r²SCAN+rVV10": [-0.08, 0.56, 7.5, 8.3, 8.8], "optB88-vdW": [-0.02, 0.58, 7.3, 8.1, 8.7], "RPBE": [0.2, 0.71, 5.9, 6.9, 7.7], "bonds_at_the_saddle": "C–H 1.61 Å", "log10_prefactor": 13.2}, {"step": "CH3C(CH2)NCHC* → CH2C(CH2)NCHC* + H*", "times": "2", "rev-vdW-DF2": [-0.27, 0.67, 6.4, 7.4, 8.1], "r²SCAN+rVV10": [-0.43, 0.65, 6.7, 7.6, 8.3], "optB88-vdW": [-0.26, 0.71, 6.0, 7.1, 7.9], "RPBE": [-0.14, 0.83, 4.7, 6.0, 7.0], "bonds_at_the_saddle": "C–H 1.65 Å", "log10_prefactor": 13.3}, {"step": "CH2C(CH2)NCHC* → CH2C(CH2)N* + CHC*", "times": "2", "rev-vdW-DF2": [0.5, 1.46, -0.8, 1.8, 3.7], "r²SCAN+rVV10": [0.45, 1.45, -0.7, 1.9, 3.8], "optB88-vdW": [0.41, 1.36, 0.3, 2.7, 4.5], "RPBE": [0.34, 1.43, -0.5, 2.1, 3.9], "bonds_at_the_saddle": "C–N 2.22 Å", "log10_prefactor": 14.7}, {"step": "CH2C(CH2)N* + H* → CH2C(CH2)NH*", "times": "2/3", "rev-vdW-DF2": [-0.43, 0.92, 3.6, 5.2, 6.4], "r²SCAN+rVV10": [-0.38, 1.05, 2.2, 4.0, 5.4], "optB88-vdW": [-0.35, 1.03, 2.4, 4.2, 5.5], "RPBE": [-0.44, 1.01, 2.6, 4.4, 5.7], "bonds_at_the_saddle": "N–H 1.66 Å", "log10_prefactor": 13.3}, {"step": "CH2C(CH2)NH* + H* → CH2C(CH2)NH2*", "times": "2/3", "rev-vdW-DF2": [0.28, 1.07, 2.4, 4.3, 5.7], "r²SCAN+rVV10": [0.37, 1.17, 1.3, 3.4, 4.9], "optB88-vdW": [0.33, 1.1, 2.1, 4.1, 5.5], "RPBE": [0.22, 1.0, 3.1, 4.9, 6.2], "bonds_at_the_saddle": "N–H 1.49 Å", "log10_prefactor": 13.7}, {"step": "CH2C(CH2)NH2* + H* → CH3C(CH2)NH2*", "times": "2/3", "rev-vdW-DF2": [0.27, 0.87, 5.1, 6.6, 7.7], "r²SCAN+rVV10": [0.41, 1.0, 3.7, 5.4, 6.7], "optB88-vdW": [0.29, 0.87, 5.1, 6.6, 7.7], "RPBE": [0.12, 0.76, 6.2, 7.5, 8.5], "bonds_at_the_saddle": "C–H 1.66 Å", "log10_prefactor": 14.2}, {"step": "CH3C(CH2)N* + H* → CH3C(CH2)NH*", "times": "2", "rev-vdW-DF2": [-0.18, 1.08, 2.1, 4.0, 5.4], "r²SCAN+rVV10": [-0.07, 1.23, 0.6, 2.8, 4.3], "optB88-vdW": [-0.14, 1.14, 1.6, 3.6, 5.0], "RPBE": [-0.31, 1.14, 1.5, 3.5, 4.9], "bonds_at_the_saddle": "N–H 1.50 Å", "log10_prefactor": 13.6}, {"step": "CH3C(CH2)NH* + H* → CH3C(CH2)NH2*", "times": "2", "rev-vdW-DF2": [0.32, 0.94, 3.6, 5.3, 6.5], "r²SCAN+rVV10": [0.39, 1.0, 3.0, 4.8, 6.0], "optB88-vdW": [0.38, 0.97, 3.3, 5.1, 6.3], "RPBE": [0.25, 0.87, 4.4, 5.9, 7.0], "bonds_at_the_saddle": "N–H 1.49 Å", "log10_prefactor": 13.6}, {"step": "CH3C(CH2)NH2* → CH3C(CH2)NH2(g)", "times": "8/3", "rev-vdW-DF2": [1.14, 1.14, 5.7, 7.7, 9.0], "r²SCAN+rVV10": [1.33, 1.33, 3.7, 6.0, 7.6], "optB88-vdW": [1.15, 1.15, 5.6, 7.6, 8.9], "RPBE": [0.35, 0.35, 13.0, 13.1, 13.1], "log10_prefactor": 17.7}, {"step": "CHC* + H* → C2H2*", "times": "2", "rev-vdW-DF2": [-0.86, 0.69, 6.3, 7.4, 8.3], "r²SCAN+rVV10": [-0.88, 0.79, 5.2, 6.6, 7.5], "optB88-vdW": [-0.81, 0.75, 5.6, 6.9, 7.8], "RPBE": [-0.79, 0.72, 5.9, 7.1, 8.0], "bonds_at_the_saddle": "C–H 1.50 Å", "log10_prefactor": 13.5}, {"step": "C2H2* + H* → CH2CH*", "times": "2", "rev-vdW-DF2": [-0.37, 1.01, 3.2, 5.0, 6.2], "r²SCAN+rVV10": [-0.29, 1.2, 1.1, 3.3, 4.8], "optB88-vdW": [-0.42, 1.03, 3.0, 4.8, 6.0], "RPBE": [-0.61, 1.0, 3.3, 5.0, 6.3], "bonds_at_the_saddle": "C–H 1.81 Å", "log10_prefactor": 13.8}, {"step": "CH2CH* + H* → C2H4*", "times": "2", "rev-vdW-DF2": [-0.43, 0.95, 2.3, 3.9, 5.1], "r²SCAN+rVV10": [-0.36, 1.05, 1.2, 3.0, 4.3], "optB88-vdW": [-0.38, 1.08, 0.9, 2.8, 4.1], "RPBE": [-0.35, 1.18, -0.2, 1.9, 3.3], "bonds_at_the_saddle": "C–H 1.72 Å", "log10_prefactor": 12.3}, {"step": "C2H4* → C2H4(g)", "times": "2", "rev-vdW-DF2": [1.13, 1.13, 5.5, 7.4, 8.8], "r²SCAN+rVV10": [1.31, 1.31, 3.6, 5.9, 7.5], "optB88-vdW": [1.15, 1.15, 5.3, 7.3, 8.7], "RPBE": [0.57, 0.57, 11.5, 12.4, 13.0], "log10_prefactor": 17.4}, {"step": "Ni* → Ni(s)", "reaction_energy_eV": {"rev-vdW-DF2": 0.28, "r²SCAN+rVV10": 0.28, "optB88-vdW": 0.23, "RPBE": 0.4}}, {"step": "1/2 Ni(s) + Si* → 1/2 NiSi2(s)", "times": "2", "reaction_energy_eV": {"rev-vdW-DF2": -0.59, "r²SCAN+rVV10": -0.73, "optB88-vdW": -0.47, "RPBE": -0.49}}]}, {"dose": "Si2H6", "sum": "4/3 CH2C(CH2)N* + Si2H6(g) → 4/3 CH3C(CH2)NH2(g) + H2(g) + 2 Si*", "steps": [{"step": "Si2H6(g) → Si2H6*", "rev-vdW-DF2": [-0.36, 0.0, 5.0, 5.0, 4.9], "r²SCAN+rVV10": [-0.35, 0.0, 5.0, 5.0, 4.9], "optB88-vdW": [-0.44, 0.0, 5.0, 5.0, 4.9], "RPBE": [0.2, 0.2, 0.2, 0.8, 1.3]}, {"step": "Si2H6* → SiH3SiH2* + H*", "rev-vdW-DF2": [-0.76, 0.55, 7.0, 7.9, 8.5], "r²SCAN+rVV10": [-0.98, 0.57, 6.8, 7.7, 8.4], "optB88-vdW": [-0.74, 0.6, 6.5, 7.5, 8.1], "RPBE": [-0.68, 0.67, 5.7, 6.8, 7.6], "bonds_at_the_saddle": "Si–H 1.73 Å", "log10_prefactor": 12.7}, {"step": "SiH3SiH2* → SiH2* + SiH3*", "rev-vdW-DF2": [-0.25, 0.66, 5.1, 6.3, 7.1], "r²SCAN+rVV10": [-0.34, 0.72, 4.4, 5.7, 6.6], "optB88-vdW": [-0.17, 0.77, 3.9, 5.3, 6.3], "RPBE": [-0.1, 0.81, 3.5, 4.9, 6.0], "bonds_at_the_saddle": "Si–Si 2.53 Å", "log10_prefactor": 12.1}, {"step": "SiH3* → SiH2* + H*", "rev-vdW-DF2": [0.04, 0.74, 4.7, 6.0, 6.9], "r²SCAN+rVV10": [-0.04, 0.82, 3.8, 5.2, 6.3], "optB88-vdW": [0.12, 0.84, 3.6, 5.1, 6.1], "RPBE": [0.11, 0.83, 3.7, 5.1, 6.2], "bonds_at_the_saddle": "Si–H 1.59 Å", "log10_prefactor": 12.5}, {"step": "SiH2* → SiH* + H*", "times": "2", "rev-vdW-DF2": [-0.1, 0.39, 9.5, 10.1, 10.5], "r²SCAN+rVV10": [-0.14, 0.42, 9.1, 9.8, 10.3], "optB88-vdW": [-0.12, 0.42, 9.2, 9.9, 10.3], "RPBE": [-0.13, 0.37, 9.7, 10.3, 10.7], "bonds_at_the_saddle": "Si–H 1.98 Å", "log10_prefactor": 13.5}, {"step": "SiH* → Si* + H*", "times": "2", "note": "Its lowest proposed path only rose, with no saddle, so the barrier is a lower bound for that path.", "rev-vdW-DF2": [-0.28, 0.14, 11.8, 12.0, 12.2], "r²SCAN+rVV10": [-0.3, 0.19, 11.3, 11.6, 11.8], "optB88-vdW": [-0.32, 0.14, 11.8, 12.0, 12.2], "RPBE": [-0.33, 0.14, 11.8, 12.0, 12.1], "log10_prefactor": 13.2}, {"step": "CH2C(CH2)N* + H* → CH3C(CH2)N*", "times": "4/3", "rev-vdW-DF2": [-0.03, 0.98, 3.1, 4.8, 6.0], "r²SCAN+rVV10": [0.08, 1.14, 1.4, 3.4, 4.8], "optB88-vdW": [0.03, 1.03, 2.5, 4.3, 5.6], "RPBE": [-0.03, 1.08, 1.9, 3.9, 5.2], "bonds_at_the_saddle": "C–H 1.71 Å", "log10_prefactor": 13.4}, {"step": "CH3C(CH2)N* + H* → CH3C(CH2)NH*", "times": "4/3", "values": "as above"}, {"step": "CH3C(CH2)NH* + H* → CH3C(CH2)NH2*", "times": "4/3", "values": "as above"}, {"step": "CH3C(CH2)NH2* → CH3C(CH2)NH2(g)", "times": "4/3", "values": "as above"}, {"step": "2 H* → H2*", "rev-vdW-DF2": [0.52, 1.32, 0.0, 2.3, 3.9], "r²SCAN+rVV10": [0.79, 1.58, -2.8, 0.0, 1.9], "optB88-vdW": [0.54, 1.36, -0.5, 1.9, 3.5], "RPBE": [0.45, 1.36, -0.5, 1.9, 3.5], "bonds_at_the_saddle": "H–H 1.08 Å", "log10_prefactor": 13.9}, {"step": "H2* → H2(g)", "rev-vdW-DF2": [0.05, 0.05, 11.3, 11.2, 11.1], "r²SCAN+rVV10": [0.04, 0.04, 11.4, 11.3, 11.2], "optB88-vdW": [0.06, 0.06, 11.1, 11.1, 11.0], "RPBE": [-0.02, 0.0, 12.0, 11.8, 11.6], "log10_prefactor": 11.6}]}]}, "competing_reactions": {"fastest_steps_of_each_reactant_and_ligand": {"Ni(iPr-dad)2*": [{"step": "Ni(iPr-dad)2* → Ni(iPr-dad)2(g)", "rev-vdW-DF2": [1.28, 1.28, 5.9, 8.1, 9.6], "r²SCAN+rVV10": [1.39, 1.39, 4.7, 7.1, 8.8], "optB88-vdW": [1.49, 1.49, 3.6, 6.2, 8.0], "RPBE": [-0.45, 0.0, 13.0, 13.1, 13.1], "log10_prefactor": 19.3}, {"step": "Ni(iPr-dad)2* → Ni(iPr-dad)* + iPr-dad*", "values": "as above"}, {"step": "Ni(iPr-dad)2* → Ni(CH3CH(CH3)NCHCNCH(CH3)CH3)(iPr-dad)* + H*", "rev-vdW-DF2": [-2.12, 1.25, 1.0, 3.1, 4.5], "r²SCAN+rVV10": [-2.51, 1.27, 0.9, 2.9, 4.4], "optB88-vdW": [-2.08, 1.31, 0.4, 2.6, 4.1], "RPBE": [-1.0, 1.23, 1.2, 3.2, 4.7], "bonds_at_the_saddle": "C–H 1.60 Å", "log10_prefactor": 14.1}], "Si2H6*": [{"step": "Si2H6* → Si2H6(g)", "rev-vdW-DF2": [0.36, 0.36, 11.8, 12.3, 12.6], "r²SCAN+rVV10": [0.35, 0.35, 11.9, 12.4, 12.7], "optB88-vdW": [0.44, 0.44, 11.0, 11.6, 12.0], "RPBE": [-0.2, 0.0, 13.0, 13.1, 13.1], "log10_prefactor": 15.5}, {"step": "Si2H6* → SiH3SiH2* + H*", "values": "as above"}, {"step": "Si2H6* → 2 SiH3*", "rev-vdW-DF2": [-1.05, 0.83, 3.4, 4.8, 5.9], "r²SCAN+rVV10": [-1.28, 0.86, 3.0, 4.6, 5.6], "optB88-vdW": [-1.03, 0.92, 2.3, 4.0, 5.2], "RPBE": [-0.9, 1.07, 0.8, 2.7, 4.1], "bonds_at_the_saddle": "Si–Si 2.61 Å", "log10_prefactor": 12.1}], "iPr-dad*": [{"step": "iPr-dad* → CH3CH(CH3)NCHCNCH(CH3)CH3* + H*", "values": "as above"}, {"step": "iPr-dad* → CH3CH(CH3)NCHCH* + CH3CH(CH3)N*", "rev-vdW-DF2": [0.41, 1.45, -2.2, 0.3, 2.2], "r²SCAN+rVV10": [0.54, 1.55, -3.3, -0.6, 1.4], "optB88-vdW": [0.35, 1.46, -2.3, 0.3, 2.1], "RPBE": [0.41, 1.61, -4.0, -1.1, 0.9], "bonds_at_the_saddle": "C–N 2.00 Å", "log10_prefactor": 13.1}, {"step": "iPr-dad* → iPr-dad(g)", "rev-vdW-DF2": [2.68, 2.68, -8.4, -3.6, -0.2], "r²SCAN+rVV10": [2.99, 2.99, -11.7, -6.3, -2.6], "optB88-vdW": [2.84, 2.84, -10.0, -5.0, -1.4], "RPBE": [0.89, 0.89, 10.7, 12.1, 13.1], "log10_prefactor": 20.0}]}, "the_precursor_alone": {"about": "One dose and purge of the precursor on the clean face at 400 °C, in rev-vdW-DF2's simulation.", "gases_given_off_less_taken_up_per_nm2": {"H2(g)": 2.1, "C2H4(g)": 1.6, "CH3C(CH2)NH2(g)": 1.5, "C2H2(g)": 1.0, "Ni(iPr-dad)2(g)": -1.0, "CH2CNH(g)": 0.98, "HCN(g)": 0.31}, "left_on_each_nm2": {"Si*": 1.5, "CH2C(CH2)N*": 1.1, "CH3*": 0.68, "CHCN*": 0.24}, "one_of_its_routes": "NiSi2(s) + Ni(iPr-dad)2(g) → 2 NiSi(s) + 2 CH3C(CH2)NH2(g) + 2 CH2C(CH2)N* + 2 C2H2(g) + 3 H2(g)", "steps": [{"step": "Ni(iPr-dad)2(g) → Ni(iPr-dad)2*", "values": "as above"}, {"step": "Ni(iPr-dad)2* → Ni(iPr-dad)* + iPr-dad*", "values": "as above"}, {"step": "Ni(iPr-dad)* → Ni* + iPr-dad*", "values": "as above"}, {"step": "iPr-dad* → CH3CH(CH3)NCHCNCH(CH3)CH3* + H*", "times": "2", "values": "as above"}, {"step": "CH3CH(CH3)NCHCNCH(CH3)CH3* → CH3CH(CH3)NCHCNC(CH3)CH3* + H*", "times": "2", "values": "as above"}, {"step": "CH3CH(CH3)NCHCNC(CH3)CH3* → CH3CH(CH3)NCHCNC(CH2)CH3* + H*", "times": "2", "values": "as above"}, {"step": "CH3CH(CH3)NCHCNC(CH2)CH3* → CH3CH(CH3)NCHC* + CH3C(CH2)N*", "times": "2", "values": "as above"}, {"step": "CH3CH(CH3)NCHC* → CH3C(CH3)NCHC* + H*", "times": "2", "values": "as above"}, {"step": "CH3C(CH3)NCHC* → CH3C(CH2)NCHC* + H*", "times": "2", "values": "as above"}, {"step": "CH3C(CH2)NCHC* → CH2C(CH2)NCHC* + H*", "times": "2", "values": "as above"}, {"step": "CH2C(CH2)NCHC* → CH2C(CH2)N* + CHC*", "times": "2", "values": "as above"}, {"step": "CH3C(CH2)N* + H* → CH3C(CH2)NH*", "times": "2", "values": "as above"}, {"step": "CH3C(CH2)NH* + H* → CH3C(CH2)NH2*", "times": "2", "values": "as above"}, {"step": "CH3C(CH2)NH2* → CH3C(CH2)NH2(g)", "times": "2", "values": "as above"}, {"step": "CHC* + H* → C2H2*", "times": "2", "values": "as above"}, {"step": "C2H2* → C2H2(g)", "times": "2", "rev-vdW-DF2": [1.91, 1.91, -2.3, 1.1, 3.5], "r²SCAN+rVV10": [2.12, 2.12, -4.6, -0.8, 1.9], "optB88-vdW": [1.86, 1.86, -1.7, 1.6, 3.9], "RPBE": [1.28, 1.28, 4.4, 6.7, 8.2], "log10_prefactor": 17.9}, {"step": "2 H* → H2*", "times": "3", "values": "as above"}, {"step": "H2* → H2(g)", "times": "3", "values": "as above"}, {"step": "Ni* → Ni(s)", "values": "as above"}, {"step": "NiSi2(s) → NiSi(s) + Si*", "times": "2", "reaction_energy_eV": {"rev-vdW-DF2": 0.1, "r²SCAN+rVV10": 0.3, "optB88-vdW": -0.01, "RPBE": 0.04}}, {"step": "1/2 Ni(s) + Si* → 1/2 NiSi2(s)", "times": "2", "values": "as above"}]}, "by_thermodynamics": {"about": "Each reactant's most favourable overall reaction by itself or with the film, whatever its rate, among the calculated solids and this network's gases, by rev-vdW-DF2's free energy at 300 °C.", "Ni(iPr-dad)2": {"reaction": "20 NiSi2(s) + Ni(iPr-dad)2(g) → Si3N4(s) + 21 NiSi(s) + 16 SiC(s) + 16 H2(g)", "electronic energy, and free energy at 200, 300 and 400 °C with each gas at 1 bar, in eV": {"rev-vdW-DF2": [-14.26, -24.87, -26.33, -27.83], "r²SCAN+rVV10": [-13.74, -24.35, -25.81, -27.31], "optB88-vdW": [-16.44, -27.04, -28.51, -30.01], "RPBE": [-8.1, -18.71, -20.17, -21.67]}, "agreement": "The functionals agree on the sign at 300 °C, where they differ by up to 8.34 eV, or 33% of its mean size."}, "Si2H6": {"reaction": "Si2H6(g) → 2 Si(s) + 3 H2(g)", "electronic energy, and free energy at 200, 300 and 400 °C with each gas at 1 bar, in eV": {"rev-vdW-DF2": [-0.58, -1.56, -1.74, -1.92], "r²SCAN+rVV10": [-0.48, -1.46, -1.64, -1.82], "optB88-vdW": [-0.52, -1.49, -1.67, -1.86], "RPBE": [-0.12, -1.1, -1.28, -1.46]}, "agreement": "The functionals agree on the sign at 300 °C, where they differ by up to 0.46 eV, or 29% of its mean size."}}, "decomposition_in_the_gas": {"method": "Single points in Gaussian bases in our DFT code, on PBE0-D3(BJ) structures, for the single steps that a search with the learned potential OrbMol-v2 found likeliest. Saddles have transition-state theory's rates, and bonds that break without one a ceiling, from rejoining at every collision. The rates are for 10 Pa of the vapour in 100 Pa of N2, and are forward ones alone, so less is lost where the products rejoin. Surfaces, chains and routes of several steps aren't counted, and can be far faster. Against 5 measured rates of silanes' and aluminium alkyls' eliminations at high pressure, the rates were off by a mean factor of 18.1 in ωB97M-V, 19.8 in PBE0-D3(BJ) and 86.0 in r²SCAN-D4. As free-energy barriers, in ωB97M-V, 8 differences between them of over 0.2 eV (0.68 on average) were 29% off, and 100% had the right sign. So ωB97M-V missed our pass mark (tenfold, with differences under 50% off and 85% right in sign). No transition metal's rate was checked, nor the slowing at low pressure. These rates aren't in the simulation.", "Ni(iPr-dad)2": {"fastest_at_400_°C": "Ni(iPr-dad)2 → Ni(iPr-dad) + iPr-dad", "doubts": ["Some of these results are doubtful; see the notes after them."], "log10 of a ceiling on the calculated channels' forward rate per second at 200, 300 and 400 °C": {"ωB97M-V": [-4.8, -0.2, 3.0], "PBE0-D3(BJ)": [-4.6, -0.4, 2.6], "r²SCAN-D4": [-3.1, 0.8, 3.5], "ωB97M(2)": [-3.0, 1.3, 4.3]}, "notes_on_the_results": {"doubts": ["The fastest channel, Ni(iPr-dad)2 → Ni(iPr-dad) + iPr-dad, needs a change of spin, so its real rate may be lower by many powers of ten."]}}, "Si2H6": {"fastest_at_400_°C": "Si2H6 → SiH4 + SiH2", "doubts": ["Some of these results are doubtful; see the notes after them."], "log10 of the calculated channels' forward rate per second at 200, 300 and 400 °C": {"ωB97M-V": [-7.6, -3.8, -1.2], "PBE0-D3(BJ)": [-9.8, -5.4, -2.5], "r²SCAN-D4": [-9.9, -5.5, -2.6], "ωB97M(2)": [-8.0, -4.1, -1.5], "CCSD(T)": [-8.0, -4.1, -1.5]}, "notes_on_the_results": {"doubts": ["This molecule is one of the check's. At 327 °C and high pressure, ωB97M-V's rate for single molecules is 25 times too fast."]}}}}, "simulated_growth": {"about": "Simulated every 25 °C. Growth is the metal's atoms a nm² in the last cycle, and counts from 0.15. It's unlimited, as in chemical vapour deposition, if it's over 30 or if a dose of the precursor by itself still deposits over a quarter as much after 200 to 1,900 s of it, on the shared steps, which lack any traps or routes that this cycle's add. That deposit may then still be changing, by tenfold or more. What one reactant deposits otherwise is named at about that share, and etching is a net loss of the metal. Such rates assume an endless supply of gas. Self-limited growth needn't be saturated, since the cycle may clear the residues that stop a reactant by itself. A window is where growth is self-limited, the metal's share of the deposit is within 9 at.% of the film's, the precursor doesn't go on depositing with its residues, and no foreign solid is named. One is named only if it's favoured at the end of every dose (in unlimited growth, of the precursor's), among the elements and the incomplete set of compounds, nearly all binary, that were calculated. The face also has to hold over one atom a nm² of each of its foreign elements, even if only in whole ligands, so a solid may be favoured within a window too. Of several, the one that gains most for each of its atoms is named, though another may be more stable. All four functionals put every checked deposition from a halide, a carbonyl or RuO4 too far uphill, by about half of its enthalpy's mean size, so a lack of growth, or etching, may be false even where they agree.", "doubt": "Any metal from the precursor by itself grows at this compound face's rates, though it would soon cover the face, so such growth may be false. The precursor's carbon has no sink in the model's main runs, so any that stays shuts the face, and limits the growth by assumption. A lack of deposition by the precursor alone, or a window's upper end, is therefore no sign that it's stable. In the other limit, if its carbon can also become graphite with no barrier, which may be too easy, the precursor alone first goes on depositing at 400 °C in rev-vdW-DF2. Only bare C atoms and chains become graphite, so any other fragments can jam the face, and delay that by over 100 K.", "rev-vdW-DF2": {"outcomes": {"50 to 150 °C": "no growth of NiSi2", "175 to 250 °C": "no growth of NiSi2, with solid SiC favoured", "275 to 325 °C": "no growth of NiSi2, with solid C favoured", "350 °C": "self-limited growth, with solid C favoured", "375 to 600 °C": "unlimited growth, with solid C favoured", "625 to 650 °C": "unlimited growth"}, "°C": [100, 150, 200, 250, 300, 350, 400], "Ni in a cycle": [0, 0, 0, 0.048, 0.015, 0.2, 0.69], "Si in a cycle": [0, 0, 0, 0.097, 0.03, 0.4, 1.4], "Ni from the precursor alone, with no sink for its carbon": [0, 0, 0, 0, 0, 0.023, 0.32], "Ni from the precursor alone, if its residues can form solids, and its carbon graphite, with no barrier": [0, 0, 0, 0, 0, 0.024, 0.33], "still_changing_in_the_last_cycle": "225 to 275 °C", "earlier_cycles_that_did_grow_where_the_last_doesn't,_if_ten_or_more": {"250 °C": 23, "275 °C": 17, "300 °C": 10}, "C left in broken ligands by its first dose": [1.6, 4.6, 11, 9.9, 8.2, 7.3, 4.5], "at_325_°C_where_the_cycles_give_no_growth": {"left_on_each_nm2": {"Si*": 16, "CH2C(CH2)N*": 1.5, "CH3*": 1.5, "CH2C(CH2)NH*": 0.12}, "most_limiting_step": "CH2C(CH2)NH2* + H* → CH3C(CH2)NH2*, in the dose and purge of Ni(iPr-dad)2. Its barrier on the bare face is 0.87 eV. Made ten times faster both ways, it raises the growth a few cycles later from 0.051 to 0.15, the most of 30 tried that pile up no residue. Over the last 20 of 200 more cycles the mean growth is 0.21 with that haste, and 0.051 without."}}, "r²SCAN+rVV10": {"outcomes": {"50 to 250 °C": "no growth of NiSi2", "275 to 325 °C": "no growth of NiSi2, with solid SiC favoured", "350 to 375 °C": "no growth of NiSi2, with solid C favoured", "400 °C": "self-limited growth, with solid C favoured", "425 to 650 °C": "unlimited growth, with solid C favoured"}, "°C": [100, 150, 200, 250, 300, 350, 400], "Ni in a cycle": [0, 0, 0, 0, 0, 0.017, 0.18], "Si in a cycle": [0, 0, 0, 0, 0, 0.035, 0.37], "Ni from the precursor alone, with no sink for its carbon": [0, 0, 0, 0, 0, 0, 0.011], "Ni from the precursor alone, if its residues can form solids, and its carbon graphite, with no barrier": [0, 0, 0, 0, 0, 0, 0], "C left in broken ligands by its first dose": [4.3, 7.6, 12, 10, 8.6, 7.5, 6.5], "at_375_°C_where_the_cycles_give_no_growth": {"left_on_each_nm2": {"Si*": 16, "CH3*": 1.5, "CH2C(CH2)N*": 1.1, "CHCN*": 0.098}, "most_limiting_step": "CH3* → CH3(g), in the dose and purge of Si2H6. Its barrier on the bare face is 2.71 eV. Made ten times faster both ways, it raises the growth a few cycles later from 0.057 to 0.16, the most of 31 tried that pile up no residue. Over the last 20 of 200 more cycles the mean growth is 0.15 with that haste, and 0.057 without."}}, "optB88-vdW": {"outcomes": {"50 to 150 °C": "no growth of NiSi2", "175 to 250 °C": "no growth of NiSi2, with solid Si3N4 favoured", "275 to 325 °C": "no growth of NiSi2, with solid C favoured", "350 to 375 °C": "self-limited growth, with solid C favoured", "400 to 650 °C": "unlimited growth, with solid C favoured"}, "°C": [100, 150, 200, 250, 300, 350, 400], "Ni in a cycle": [0, 0, 0.0065, 0.0051, 0.0052, 0.33, 1.3], "Si in a cycle": [0, 0, 0.013, 0.01, 0.01, 0.67, 2.5], "Ni from the precursor alone, with no sink for its carbon": [0, 0, 0, 0, 0, 0.023, 0.54], "Ni from the precursor alone, if its residues can form solids, and its carbon graphite, with no barrier": [0, 0, 0, 0, 0, 0.025, 0.58], "still_changing_in_the_last_cycle": "150 and 225 to 250 °C", "earlier_cycles_that_did_grow_where_the_last_doesn't,_if_ten_or_more": {"275 °C": 12, "300 °C": 10}, "C left in broken ligands by its first dose": [0.22, 3.7, 10, 10, 10, 11, 7.7], "at_325_°C_where_the_cycles_give_no_growth": {"left_on_each_nm2": {"Si*": 16, "CH2C(CH2)N*": 2.9, "CH3*": 0.9, "CHCN*": 0.077}, "most_limiting_step": "CH2C(CH2)NH2* + H* → CH3C(CH2)NH2*, in the dose and purge of Ni(iPr-dad)2. Its barrier on the bare face is 0.87 eV. Made ten times faster both ways, it raises the growth a few cycles later from 0.038 to 0.8, the most of 34 tried that pile up no residue. Over the last 20 of 200 more cycles the mean growth is 0.86 with that haste, and 0.038 without."}}, "RPBE": {"outcomes": {"50 to 650 °C": "no growth of NiSi2"}, "°C": [100, 150, 200, 250, 300, 350, 400], "Ni in a cycle": [0, 0, 0, 0, 0, 0, 0], "Si in a cycle": [0, 0, 0, 0, 0, 0, 0], "Ni from the precursor alone, with no sink for its carbon": [0, 0, 0, 0, 0, 0, 0], "Ni from the precursor alone, if its residues can form solids, and its carbon graphite, with no barrier": [0, 0, 0, 0, 0, 0, 0], "still_changing_in_the_last_cycle": "500 °C", "C left in broken ligands by its first dose": [0, 0, 0, 0, 0, 0, 0], "at_400_°C_where_the_cycles_give_no_growth": {"left_on_each_nm2": {"Si*": 1.5}, "most_limiting_step": "None was confirmed. Making Si2H6* → SiH3SiH2* + H* ten times faster both ways raises the growth a few cycles later from 1.7e-06 to 2.3e-05, the most of 6 tried that pile up no residue, but that gain fades. Over the last 20 of 200 more cycles the mean growth is 3.5e-07 with that haste, and 3.3e-06 without. No other step was followed so long."}}, "rev-vdW-DF2, if every adsorbate crowds every other": {"50 to 200 °C": "no growth of NiSi2", "225 °C": "no growth of NiSi2, with solid SiC favoured", "250 to 425 °C": "no growth of NiSi2", "450 to 650 °C": "no growth of NiSi2; the precursor by itself deposits more if its residues can form Ni3C (which is unstable to its elements at 300 °C, and so stands for an impure film)"}}, "one_simulated_cycle": {"about": "Cycle 100 of rev-vdW-DF2's simulation at 350 °C, on each nm². Only the largest amounts are given.", "doses": [{"dose": "Ni(iPr-dad)2", "gases_given_off_less_taken_up": {"H2(g)": 0.4, "CH3C(CH2)NH2(g)": 0.32, "C2H4(g)": 0.22, "C2H2(g)": 0.21, "Ni(iPr-dad)2(g)": -0.2, "CH2CNH(g)": 0.14}, "left_after_its_purge": {"Si*": 15, "CH2C(CH2)N*": 1.4, "CH3*": 1.4, "CH2C(CH2)NH*": 0.086}, "change_in_solids": {"NiSi2(s)": 0.19}}, {"dose": "Si2H6", "gases_given_off_less_taken_up": {"H2(g)": 0.27, "CH3C(CH2)NH2(g)": 0.21, "Si2H6(g)": -0.2, "CH2CNH(g)": 0.11, "C2H4(g)": 0.093, "HCN(g)": 0.012, "CH3(g)": 0.0061}, "left_after_its_purge": {"Si*": 16, "CH3*": 1.3, "CH2C(CH2)N*": 1.1, "CH2C(CH2)NH*": 0.054}, "change_in_solids": {}}]}, "simulated_window_up_to_400_°C": {"rev-vdW-DF2": "none", "r²SCAN+rVV10": "none", "optB88-vdW": "none", "RPBE": "none", "agreement": "No functional has one.", "rev-vdW-DF2, if every adsorbate crowds every other": "none", "self-limited growth, without the window's other conditions": {"rev-vdW-DF2": "350 °C", "r²SCAN+rVV10": "400 °C", "optB88-vdW": "350 to 375 °C", "RPBE": "none"}}}